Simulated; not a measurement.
{"formula": "Li2WO4", "space_group": "C2/c", "property": "elastic stiffness", "method": {"name": "r²SCAN, from the stresses under strains of about 1% with the atoms relaxed, at 0 K", "program": "dft", "known_error": "In our tests of r²SCAN on semiconductors and insulators without moments, the bulk modulus was typically 6% from the measured one (167 crystals), and the shear modulus 4%, mostly too high (57)."}, "notes": ["The constants are the independent ones, in Voigt's notation, with x along a and y in the plane of a and b.", "The first three moduli are a polycrystal's, as Hill's means of Reuss's and Voigt's bounds, and they give the sound speeds and the Debye temperature. The hydrostatic bulk modulus is a single crystal's, in the limit of zero pressure. The minimum conductivity is Cahill's estimate of what vibrations alone would carry in the same solid fully disordered, at high temperature, and isn't the crystal's.", "An elastically stable crystal can still have unstable vibrations.", "The values leave out spin–orbit coupling.", "The remaining notes are on the crystal's structure and ground state.", "A real form can lie above another if it is made at high pressure or temperature. DFT can also misrank two forms, as r²SCAN puts rutile above anatase, and hcp Co above bcc.", "In a wide-gap oxide of Ti, V, Nb, Ta, Mo or W, the gap in r²SCAN is typically 0 to 15% below the measured edge of absorption, by our tests."], "caution": "Some of these results are doubtful; see the notes after them.", "values": {"bulk_modulus_GPa": 79.0, "shear_modulus_GPa": 31.1, "young_modulus_GPa": 82.5, "poisson_ratio": 0.33, "elastically_stable": true, "elastic_constants_GPa": {"C11": 159, "C12": 44.6, "C13": 19.3, "C22": 142, "C23": 53.1, "C33": 178, "C44": 38.7, "C55": 22.1, "C66": 9.9, "C15": 7.5, "C25": 1.5, "C35": -2.0, "C46": -1.0}, "density_g_per_cm3": 6.04, "hydrostatic_bulk_modulus_GPa": 78.7, "bulk_modulus_bounds_GPa": [78.7, 79.3], "shear_modulus_bounds_GPa": [23.9, 38.3], "universal_anisotropy_index": 3.0, "bulk_over_shear_modulus": 2.54, "young_moduli_along_x_y_z_GPa": [143, 117, 158], "linear_compressibilities_along_x_y_z_per_TPa": [4.74, 4.13, 3.84], "longitudinal_sound_speed_km_per_s": 4.46, "transverse_sound_speed_km_per_s": 2.27, "mean_sound_speed_km_per_s": 2.54, "debye_temperature_K": 348, "minimum_lattice_thermal_conductivity_W_per_m_K": 1.1}, "measured": ["Measured on Li2WO4 (R-3): Debye temperature 172 K (effective value for W atoms, anhydrous, Mössbauer recoil-free fraction).", "Measured on Li2WO4 (R-3): Debye temperature 205 K (uncertainty 40 K, X-ray diffraction).", "Measured on Li2WO4 (R-3): Debye temperature 205 K (powder, X-ray diffraction)."], "structure": {"cell": {"a": 9.755, "b": 5.917, "c": 4.986, "beta": 91.23}, "sites": [["Li", "8f", 0.1982, 0.1492, 0.2572], ["W", "4e", 0, 0.6732, 0.25], ["O", "8f", 0.1073, 0.3994, 0.0616], ["O", "8f", 0.1273, 0.1417, 0.6212]], "relaxed_in": "r²SCAN", "starting_structure": "a measured one from the Crystallography Open Database"}, "ground_state": {"method": "r²SCAN", "program": "dft", "energy_above_hull_meV_per_atom": 7, "magnetic_order": "none"}, "notes_on_the_results": {"notes": ["The crystal is so anisotropic that its polycrystal's shear modulus, and what follows from that, is only a rough guide.", "The remaining notes are on the crystal's structure and ground state.", "The crystal lies 7 meV per atom above another structure of this formula, a measured one (COD 2310515) in space group R-3."]}, "run_times": {"this_property": ["r²SCAN relaxation in a fixed cell for the elastic constants, 7 runs (14 atoms, 120 k-points): from 14 s (2 steps) to 58 s (7 steps) on 4 vCPUs, summing to 3.0 min.", "r²SCAN relaxation in a fixed cell for the elastic constants, 2 runs (14 atoms, 120 k-points): 8 s (6 steps) and 13 s (7 steps) on 16 vCPUs.", "Together these used 18 vCPU-minutes."]}}